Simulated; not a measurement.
{"formula": "C10H14CuIS2", "space_group": "C2/m", "property": "effective masses", "method": {"name": "r²SCAN+rVV10 without spin–orbit coupling or phonons, as the bare bands' conductivity masses, averaged over each edge's carriers at 300 K", "program": "The DFT code and BoltzTraP2 26.3.1"}, "notes": ["The layers lie in the ab plane.", "A carrier's mass is the harmonic mean over directions.", "The distance to the next band is the least at one k-point, among the states within 0.1 eV of the edge.", "A density-of-states mass gives the effective density of states at 300 K, and can lie under the conductivity mass where a band isn't parabolic.", "Spin–orbit coupling on its heavy atoms can change the masses markedly.", "Coordinates of k are in the reciprocal axes of the conventional cell.", "The remaining notes are on the crystal's structure and ground state.", "r²SCAN binds monovalent Cu in halides too weakly against divalent Cu and the metal, by 0.3 to 0.5 eV for each Cu atom in our tests against measurement. So it makes the real CuCl, CuBr and CuI unstable, and halides with less Cu too stable.", "r²SCAN+rVV10 puts Cu's and Ag's filled d levels too high, so such a compound's gap is typically 0.6 to 1.1 eV too narrow, and can close."], "caution": "Some of these results are doubtful; see the notes after them.", "structure": {"cell": {"a": 8.584, "b": 21.054, "c": 7.306, "beta": 107.28}, "sites": [["Cu", "4g", 0, 0.0632, 0], ["C", "8j", 0.1523, 0.2532, 0.811], ["C", "8j", 0.1682, 0.3687, 0.3705], ["C", "8j", 0.1731, 0.1955, 0.9089], ["C", "8j", 0.2289, 0.3077, 0.9015], ["C", "8j", 0.2392, 0.0877, 0.724], ["H", "8j", 0.0742, 0.3963, 0.4075], ["H", "8j", 0.0767, 0.255, 0.663], ["H", "8j", 0.1085, 0.3307, 0.2734], ["H", "8j", 0.182, 0.4346, 0.1463], ["H", "8j", 0.1773, 0.0502, 0.6256], ["H", "8j", 0.213, 0.3528, 0.826], ["H", "8j", 0.2489, 0.3477, 0.501], ["S", "8j", 0.0717, 0.1271, 0.7863], ["I", "4i", 0.2539, 0, 0.2163]], "relaxed_in": "r²SCAN+rVV10", "starting_structure": "a measured one from the Crystallography Open Database"}, "values": {"electron_mass_mₑ": 3.5, "electron_masses_by_direction_mₑ": {"along a": 2.3, "along b": 2.5, "normal to the ab plane": 43}, "electron_mass_within_layers_mₑ": 2.4, "electron_density_of_states_mass_mₑ": 3.6, "effective_density_of_conduction_states_at_300_K_per_cm3": 1.7e+20, "conduction_bottom_at": "zone-boundary point k = (0, 1, 0)", "distance_to_the_next_conduction_band_eV": 0.0, "hole_mass_mₑ": 21, "hole_masses_by_direction_mₑ": {"at 11° from a": 15, "along b": 22, "at 11° from the normal to the ab plane": 35}, "hole_mass_within_layers_mₑ": 18, "hole_density_of_states_mass_mₑ": 13, "effective_density_of_valence_states_at_300_K_per_cm3": 1.1e+21, "valence_top_at": "near k = (0.33, 1, −0.47)", "distance_to_the_next_valence_band_eV": 0.03}, "ground_state": {"method": "r²SCAN+rVV10", "program": "dft", "energy_above_hull_meV_per_atom": 94, "magnetic_order": "none"}, "notes_on_the_results": {"notes": ["The remaining notes are on the crystal's structure and ground state.", "Its volume ends 8% smaller than in the measured structure from which it began. The calculation leaves out thermal and zero-point expansion."], "on_the_method": {"known_error": "We have no test on bands as narrow as its electrons' and holes', whose masses depend strongly on the functional, and whose real carriers often hop as small polarons."}}, "run_times": {"this_property": ["r²SCAN+rVV10 single point with band energies, 6 runs (56 atoms, 20 k-points): from 7 s (bands at 1 k-point) to 76 s (bands at 320 k-points) on 16 vCPUs (AMD EPYC), summing to 4.0 min.", "BoltzTraP2, band interpolation and Boltzmann transport (56 atoms, 6 bands, 266 irreducible k-points): 3 s on 4 vCPUs (Intel Xeon).", "Together these used 64 vCPU-minutes."]}}